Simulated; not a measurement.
{"formula": "Mg5Ru", "space_group": "C2/m", "property": "Mössbauer parameters", "of": {"nucleus": "99Ru"}, "method": {"name": "r²SCAN", "program": "dft", "known_error": "In our tests its isomer shifts missed 11 measured ones by 0.06 mm/s on average, of a range of 1.9."}, "notes": ["The parameters are for atoms at rest. Velocities are for the γ ray of 89.4 keV. The coupling is eQVzz, for the excited level's tabulated quadrupole moment Q of +231 mb (Stone, IAEA, INDC(NDS)-0833, 2021).", "The isomer shift is against Ru metal, from the density at the nucleus by a straight line that is fitted to the measured shifts of 11 sites. Four of those are complex ions, which we calculated in salts of our own choice. We haven't compared this nucleus's calculated couplings with measured ones.", "Where the asymmetry is near 1, the signs and Vzz's axis say little."], "values": {"sites": {"Ru": {"isomer_shift_mm_per_s": -0.52, "quadrupole_coupling_mm_per_s": -0.35, "Vzz_1e21_V_per_m2": -4.47, "asymmetry": 0.92, "Vzz_axis": "along b"}}}, "structure": {"cell": {"a": 10.691, "b": 3.369, "c": 6.786, "beta": 108.83}, "sites": [["Mg", "2a", 0, 0, 0], ["Mg", "4i", 0.3425, 0, 0.2043], ["Mg", "4i", 0.3525, 0, 0.6428], ["Ru", "2c", 0, 0, 0.5]], "relaxed_in": "r²SCAN", "starting_structure": "a calculated one from the Alexandria database"}, "ground_state": {"method": "r²SCAN", "program": "dft", "energy_above_hull_meV_per_atom": 54, "magnetic_order": "none"}, "notes_on_the_results": {"notes": ["By Löwdin's projections, Ru's d orbitals hold 8.26 electrons, and dxy + dx²−y² − (dxz + dyz)/2 − dz² is +0.12, with z along the axis of Vzz. These counts move charge from anions to cations, so they compare only between sites with like neighbours, and to about 0.03 electron. A positive imbalance makes Vzz more positive, but uneven p orbitals, which aren't counted, often outweigh it."]}, "run_times": {"this_property": ["r²SCAN single point with electric field gradients, 2 runs (6 atoms): 9 s (1,600 k-points) and 20 s (3,900 k-points) on 16 vCPUs (AMD EPYC).", "r²SCAN single point (6 atoms, 864 k-points): 30 s on 4 vCPUs (AMD EPYC).", "Together these used 9.7 vCPU-minutes."]}}